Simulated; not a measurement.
{"formula": "TiRhPt4", "space_group": "C2/m", "property": "orbital make-up of the electronic states", "method": {"name": "r²SCAN, with Löwdin's projections of the states", "program": "our DFT code", "known_error": "In our tests on 61 crystals, our DFT code and VASP agreed within 0.05 eV on a centre and 1 point on a share nine times in ten, but another choice of orbitals often changes a share by 10 to 60% of itself, and typically moves a centre by 0.1 eV, or by 0.3 for an early metal's d and 0.7 for a metal's p."}, "notes": ["Our DFT code projects the states on free atoms' orbitals, made orthogonal by Löwdin's method, and our own script averages over energy, so counts and shares are approximate.", "A shell's centre is the mean energy of the middle 80% of its filled states, over all its element's atoms, and its marks are the means around their 10% and 90% points. Its count includes its share of the bonds, so a formally empty shell has one too.", "Energies are from the Fermi level, and states are counted down to −12 eV, or −17 for Ti 3d. A shell may have gaps between its marks, so its centre is a mean and needn't be a level. Weight in a distant band can pull a mark far out, and the centre too.", "Densities of states are of both spins, and are converged to about 5%, except beside narrow peaks and in dips. Those at the Fermi level are averaged over about 0.1 eV, so beside a steep edge they take in its tail.", "The rest of the states lies in shells that aren't named, such as most elements' outer s, or in no orbital, as between the atoms. Most metals' empty p shells aren't projected on, so their neighbours' counts and shares take in part of that weight.", "These states are calculated without spin–orbit coupling, which would split Pt 5d."], "values": {"filled_shells": {"Ti 3d": {"electrons_per_atom": 2.7, "centre_eV": -2.79, "lower_mark_eV": -5.9, "upper_mark_eV": -0.6}, "Rh 4d": {"electrons_per_atom": 8.2, "centre_eV": -2.86, "lower_mark_eV": -5.7, "upper_mark_eV": -0.6}, "Pt 5d": {"electrons_per_atom": 8.9, "centre_eV": -3.69, "lower_mark_eV": -6.1, "upper_mark_eV": -1.1}}, "states_at_the_fermi_level_per_eV_per_atom": 0.78, "mean_states_per_eV_per_atom_in_ranges_from_the_fermi_level": {"−1.5 to 0 eV": 0.98, "−0.3 to 0 eV": 0.76, "0 to 0.3 eV": 0.76, "0 to 1.5 eV": 0.72}, "shares_at_the_fermi_level_percent": {"Pt 5d": 51, "Rh 4d": 31, "Ti 3d": 9, "the rest": 9}, "states_at_the_fermi_level_per_eV_per_atom_of_its_element": {"Ti 3d": 0.44, "Rh 4d": 1.44, "Pt 5d": 0.6}}, "structure": {"cell": {"a": 4.783, "b": 8.348, "c": 4.755, "beta": 109.61}, "sites": [["Ti", "2a", 0, 0, 0], ["Rh", "2d", 0, 0.5, 0.5], ["Pt", "4g", 0, 0.3363, 0], ["Pt", "4h", 0, 0.1643, 0.5]], "relaxed_in": "r²SCAN", "starting_structure": "a calculated one from the Alexandria database"}, "ground_state": {"method": "r²SCAN", "program": "our DFT code", "energy_above_hull_meV_per_atom": 44, "magnetic_order": "none"}, "notes_on_the_results": {"notes": ["Within 1.5 eV of the Fermi level the density of states, per eV and atom and averaged over about 0.1 eV, is highest (1.25) at the lower end of that range. Within 1.5 eV of the Fermi level it is lowest (0.48) at +1.25 eV."]}, "run_times": {"this_property": ["Our DFT code, r²SCAN single point with density of states (6 atoms, 648 k-points, 4,335-point k-mesh for the density of states): 40 s on 16 vCPUs (AMD EPYC)."]}}